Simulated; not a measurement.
{"material": "amorphous SiO₂/largely crystalline HfO₂ with an oxide layer of 75% Sr and 25% Li", "family": "dipole layers between amorphous silica and largely crystalline hafnia", "design": {"dopant": "Sr", "codopant": "Li", "share": 25}, "added_cations_1e14_per_cm2": {"Li": 1.81, "Sr": 5.44}, "method": "Learned potentials made this structure. NEP89 quenched the two films, and PET-MAD relaxed them, and then, with every mass set to 25 u, melted the middle of the stack at 5000 K, held it at 3200 K for 4.5 ps, cooled it to 1400 K in 9 ps and then to 100 K, and relaxed it. r²SCAN at 500 eV (PAW, Γ point, dipole correction) then relaxed it for up to 12 steps, towards 0.12 eV/Å. Atoms tagged 0 stayed where the potentials put them, and those tagged 2 moved as one body. The undoped stacks' and crystalline oxides' values were calculated beforehand in the DFT code, with the same PAW files. A threshold shift is the vacuum step of a blank, which is the same stack with a layer of HfO₂, less this stack's.", "check_against_measurements": "This method missed its check: for six elements, differences between mean shifts were 0.32 V off, where 0.25 was allowed and predicting no change gives 0.44. That supports a large change's direction, and not its size. The other quantities are unchecked. No measured shift was compared for Li. Measured with Sr alone, in other stacks: the most negative of five caps of unknown dose (Kirsch et al., Applied Physics Letters, 2008), whose shifts were 0.25 to 0.6 V in size (Sivasubramani et al., VLSI Symposium 2007).", "limits": "There is no silicon channel, gate metal or fixed charge, and the layer was put at the interface by hand. The potentials have no explicit long-range electrostatics. PET-MAD's energies favour large dipoles more than r²SCAN's do, so it probably exaggerates differences between layers. The slab's free faces can set its gap. The melt's height is fixed by an assumed volume for each oxide, which the added thickness mostly repeats.", "note": "This is one small glass. Its step scatters from glass to glass by 0.6 to 1.2 V, depending on the layer, so only the mean of many is a prediction. A state's shares are as the DFT code divides it among the atoms, and another division would give other shares.", "zero_of_the_shifts": "The blank only adds HfO₂ to HfO₂, which should shift nothing, yet its vacuum step lies 0.26 ± 0.05 V from that of the stack with no layer, for an unknown cause. So the zero of these shifts is unsure by about that much, and those from the blank were mostly more negative than the measured ones.", "threshold_shift_of_all_cells_V": {"mean": -1.219, "standard_error": 0.075, "cells": 128, "mean_from_the_stack_with_no_layer": -0.954}, "r2SCAN": {"vacuum_step_hafnia_less_silica_eV": -0.575, "slab_gap_eV": 3.777, "highest_filled_state_shares": {"O": 0.87, "Si": 0.0, "Hf": 0.01, "Sr": 0.1, "Li": 0.01}, "lowest_empty_state_shares": {"O": 0.4, "Si": 0.0, "Hf": 0.6, "Sr": 0.0, "Li": 0.0}, "threshold_shift_V": -1.018, "largest_force_left_eV_per_angstrom": 0.094, "dopants": {"Li": {"effective_coordination_number": 3.22, "oxygen_bond_angstrom": 1.974, "share_of_its_oxygens_on_Si": 0.17, "share_of_its_oxygens_on_Hf": 0.67}, "Sr": {"effective_coordination_number": 4.53, "oxygen_bond_angstrom": 2.499, "share_of_its_oxygens_on_Si": 0.45, "share_of_its_oxygens_on_Hf": 0.5}}, "Si_O_Si_bridges": 45, "oxygens_on_one_Si": 6, "O_O_bonds": 0}, "structure_from_the_learned_potentials": {"cell_angstrom": [10.5, 10.5, 29.0], "elements": "O O O Si O O Si O O Si Si Si O O Si Si O Si O Si O Si Si Si O O Si O Si O O O Si Si O O Si O O Si O O Si O O O O O O O O O O Si O Si Si O O Si O O O O O O O O Si O O O O O O O Hf Hf Hf Hf Hf Hf O Hf O Hf O O O O Hf O Hf O O O Hf O O Hf O O O O O O Hf Hf O O O O Hf Hf O O O O O O O O O O Hf O O O O O Hf Hf Hf Hf O Hf O Hf O O O O O Hf Sr O Li Sr O O O Sr Sr Sr O Li O O Sr", "tags": "100100001000001110111101111100100010100001000010111100110001100001110101211222212111111212221122221122111111212121212111212221212211222212121221111111111111111", "positions_angstrom": [[0.956, 0.142, 13.356], [1.394, 6.51, 7.655], [8.62, 4.161, 5.397], [0.755, 5.97, 10.986], [8.257, 10.079, 8.937], [5.277, 7.773, 5.869], [3.845, 8.242, 6.437], [9.301, 0.424, 6.835], [5.01, 8.34, 10.408], [4.896, 7.31, 9.148], [1.675, 0.043, 9.023], [8.517, 4.153, 8.525], [9.757, 8.275, 7.569], [2.667, 0.768, 7.986], [8.53, 10.118, 10.572], [7.058, 2.3, 11.342], [6.002, 2.256, 12.54], [6.628, 7.547, 6.723], [4.546, 5.852, 9.781], [2.795, 1.59, 11.123], [3.855, 2.171, 10.036], [7.813, 7.723, 12.513], [4.367, 3.67, 6.44], [4.806, 8.055, 12.026], [10.044, 10.449, 11.146], [2.165, 5.227, 10.609], [8.573, 4.949, 11.214], [10.178, 4.73, 11.041], [2.022, 5.938, 6.272], [6.277, 7.185, 8.29], [8.111, 8.686, 11.216], [3.202, 4.806, 6.306], [3.911, 0.792, 6.975], [8.727, 9.536, 7.486], [6.418, 2.633, 9.877], [3.847, 7.892, 8.041], [0.184, 1.071, 12.263], [3.892, 2.138, 6.017], [4.679, 3.568, 8.029], [0.535, 7.675, 8.375], [0.061, 2.708, 6.566], [7.986, 3.562, 11.762], [7.195, 4.681, 6.068], [7.486, 8.92, 6.655], [1.434, 8.998, 8.619], [0.747, 5.16, 5.555], [9.573, 1.875, 13.056], [3.81, 9.864, 6.194], [0.256, 7.072, 9.868], [7.635, 0.809, 11.196], [6.191, 7.523, 12.679], [3.492, 1.749, 12.58], [7.202, 4.192, 7.605], [10.064, 4.243, 6.217], [8.312, 6.198, 12.167], [3.688, 5.458, 11.113], [5.148, 2.332, 8.958], [7.341, 6.294, 6.006], [0.371, 0.977, 8.822], [4.588, 2.926, 12.945], [2.39, 0.081, 10.504], [2.702, 7.331, 5.683], [9.688, 4.899, 7.668], [8.979, 2.593, 8.642], [5.714, 4.137, 5.59], [0.81, 6.594, 12.434], [4.271, 4.212, 11.96], [8.052, 5.114, 9.72], [9.943, 1.676, 7.69], [3.728, 6.791, 12.048], [5.21, 1.019, 7.971], [4.154, 9.159, 12.93], [10.011, 0.884, 23.603], [1.654, 4.084, 17.629], [9.963, 9.72, 19.989], [1.262, 3.278, 21.587], [3.014, 4.695, 22.068], [1.262, 2.032, 23.175], [8.268, 7.277, 23.178], [3.209, 0.449, 18.166], [6.514, 4.696, 22.067], [8.419, 3.29, 19.458], [5.125, 1.481, 18.565], [8.299, 8.314, 19.555], [1.26, 10.031, 18.054], [3.214, 3.517, 15.913], [4.676, 6.884, 17.878], [8.273, 8.526, 21.595], [9.565, 4.19, 15.483], [1.263, 5.805, 21.788], [10.014, 9.941, 22.081], [1.265, 8.527, 21.595], [1.268, 3.386, 19.46], [4.738, 9.522, 17.772], [10.018, 8.573, 23.557], [3.013, 8.575, 23.551], [8.263, 2.03, 23.173], [3.011, 3.327, 23.543], [6.642, 7.064, 19.528], [6.348, 5.689, 18.067], [10.012, 3.326, 23.548], [4.762, 0.557, 21.784], [9.9, 7.246, 19.257], [6.492, 9.654, 19.88], [7.899, 1.608, 18.441], [2.919, 7.235, 19.653], [4.692, 8.265, 19.45], [2.868, 5.895, 17.905], [4.765, 5.809, 21.78], [10.038, 4.481, 19.95], [6.511, 3.326, 23.539], [4.763, 4.212, 17.748], [3.011, 9.943, 22.077], [6.552, 0.154, 17.93], [3.018, 6.132, 23.596], [6.457, 4.151, 19.911], [8.265, 0.553, 21.789], [10.251, 2.075, 19.238], [8.376, 9.483, 17.892], [2.784, 2.007, 19.404], [3.013, 0.887, 23.599], [8.014, 4.389, 17.881], [1.261, 0.555, 21.79], [4.76, 3.283, 21.584], [6.513, 9.944, 22.076], [3.026, 4.55, 19.89], [6.515, 6.133, 23.595], [3.065, 1.492, 16.509], [8.269, 3.277, 21.587], [8.266, 5.806, 21.784], [9.877, 0.435, 18.162], [4.6, 3.174, 19.46], [4.762, 2.033, 23.169], [4.766, 7.279, 23.174], [10.014, 6.131, 23.6], [10.015, 4.692, 22.072], [9.875, 1.256, 16.397], [1.265, 7.278, 23.179], [1.388, 7.167, 17.624], [6.516, 8.575, 23.548], [3.144, 9.718, 19.923], [4.764, 8.531, 21.592], [6.511, 0.886, 23.597], [1.189, 8.317, 19.324], [9.038, 10.46, 14.605], [1.252, 2.088, 11.448], [0.334, 2.939, 16.121], [6.007, 8.299, 15.364], [3.144, 5.502, 15.98], [6.838, 0.189, 15.984], [1.754, 3.043, 14.781], [0.207, 4.179, 13.51], [7.792, 2.84, 15.945], [9.701, 6.022, 16.935], [7.231, 6.684, 16.675], [2.089, 1.187, 14.638], [4.658, 3.285, 14.492], [8.287, 8.312, 13.902], [1.844, 8.729, 12.327]]}, "structure_after_r2SCAN": {"cell_angstrom": [10.5, 10.5, 29.0], "elements": "O O O Si O O Si O O Si Si Si O O Si Si O Si O Si O Si Si Si O O Si O Si O O O Si Si O O Si O O Si O O Si O O O O O O O O O O Si O Si Si O O Si O O O O O O O O Si O O O O O O O Hf Hf Hf Hf Hf Hf O Hf O Hf O O O O Hf O Hf O O O Hf O O Hf O O O O O O Hf Hf O O O O Hf Hf O O O O O O O O O O Hf O O O O O Hf Hf Hf Hf O Hf O Hf O O O O O Hf Sr O Li Sr O O O Sr Sr Sr O Li O O Sr", "tags": "100100001000001110111101111100100010100001000010111100110001100001110101211222212111111212221122221122111111212121212111212221212211222212121221111111111111111", "positions_angstrom": [[0.986, 0.193, 13.329], [1.394, 6.51, 7.655], [8.62, 4.161, 5.397], [0.756, 5.981, 10.93], [8.257, 10.079, 8.937], [5.277, 7.773, 5.869], [3.845, 8.242, 6.437], [9.301, 0.424, 6.835], [5.009, 8.335, 10.414], [4.896, 7.31, 9.148], [1.675, 0.043, 9.023], [8.517, 4.153, 8.525], [9.757, 8.275, 7.569], [2.667, 0.768, 7.986], [8.539, 10.094, 10.564], [7.086, 2.28, 11.311], [6.024, 2.262, 12.504], [6.628, 7.547, 6.723], [4.548, 5.853, 9.76], [2.809, 1.567, 11.113], [3.866, 2.157, 10.026], [7.873, 7.702, 12.488], [4.367, 3.67, 6.44], [4.859, 8.008, 12.026], [10.05, 10.432, 11.118], [2.168, 5.246, 10.561], [8.585, 4.952, 11.157], [10.182, 4.734, 10.906], [2.022, 5.938, 6.272], [6.277, 7.185, 8.29], [8.126, 8.647, 11.167], [3.202, 4.806, 6.306], [3.911, 0.792, 6.975], [8.727, 9.536, 7.486], [6.44, 2.616, 9.85], [3.847, 7.892, 8.041], [0.196, 1.06, 12.211], [3.892, 2.138, 6.017], [4.679, 3.568, 8.029], [0.535, 7.675, 8.375], [0.061, 2.708, 6.566], [8.013, 3.557, 11.703], [7.195, 4.681, 6.068], [7.486, 8.92, 6.655], [1.434, 8.998, 8.619], [0.747, 5.16, 5.555], [9.558, 1.875, 12.953], [3.81, 9.864, 6.194], [0.226, 7.077, 9.844], [7.626, 0.772, 11.194], [6.256, 7.466, 12.634], [3.52, 1.748, 12.565], [7.202, 4.192, 7.605], [10.064, 4.243, 6.217], [8.376, 6.171, 12.159], [3.685, 5.458, 11.081], [5.148, 2.332, 8.958], [7.341, 6.294, 6.006], [0.371, 0.977, 8.822], [4.609, 2.941, 12.893], [2.403, 0.058, 10.507], [2.702, 7.331, 5.683], [9.688, 4.899, 7.668], [8.979, 2.593, 8.642], [5.714, 4.137, 5.59], [0.801, 6.569, 12.392], [4.274, 4.194, 11.882], [8.011, 5.136, 9.689], [9.943, 1.676, 7.69], [3.749, 6.772, 12.043], [5.21, 1.019, 7.971], [4.269, 9.088, 13.016], [9.981, 1.146, 23.346], [1.669, 4.336, 17.367], [9.925, 9.979, 19.729], [1.232, 3.54, 21.331], [2.984, 4.957, 21.812], [1.232, 2.294, 22.918], [8.238, 7.539, 22.922], [3.189, 0.713, 17.967], [6.484, 4.958, 21.811], [8.403, 3.568, 19.2], [5.098, 1.733, 18.364], [8.266, 8.574, 19.301], [1.242, 10.296, 17.829], [3.218, 3.773, 15.738], [4.64, 7.14, 17.624], [8.243, 8.788, 21.339], [9.545, 4.388, 15.28], [1.234, 6.067, 21.531], [9.985, 10.203, 21.824], [1.235, 8.789, 21.338], [1.243, 3.671, 19.217], [4.71, 9.771, 17.523], [9.988, 8.835, 23.301], [2.983, 8.837, 23.294], [8.233, 2.292, 22.916], [2.982, 3.59, 23.287], [6.608, 7.329, 19.281], [6.305, 5.931, 17.839], [9.982, 3.588, 23.292], [4.733, 0.819, 21.528], [9.861, 7.512, 18.981], [6.468, 9.914, 19.618], [7.881, 1.872, 18.193], [2.866, 7.502, 19.368], [4.659, 8.516, 19.206], [2.81, 6.182, 17.63], [4.735, 6.071, 21.523], [10.015, 4.753, 19.692], [6.481, 3.588, 23.282], [4.736, 4.444, 17.494], [2.981, 10.205, 21.821], [6.524, 0.423, 17.705], [2.988, 6.394, 23.34], [6.427, 4.429, 19.654], [8.235, 0.815, 21.532], [10.232, 2.367, 18.953], [8.345, 9.746, 17.625], [2.749, 2.284, 19.171], [2.983, 1.149, 23.343], [7.981, 4.65, 17.625], [1.231, 0.817, 21.534], [4.731, 3.545, 21.328], [6.483, 10.206, 21.82], [2.998, 4.828, 19.633], [6.485, 6.395, 23.339], [3.038, 1.734, 16.314], [8.239, 3.54, 21.33], [8.236, 6.068, 21.528], [9.848, 0.705, 17.928], [4.564, 3.436, 19.224], [4.732, 2.295, 22.912], [4.736, 7.541, 22.918], [9.984, 6.393, 23.344], [9.985, 4.955, 21.816], [9.893, 1.48, 16.158], [1.235, 7.54, 22.923], [1.342, 7.458, 17.323], [6.486, 8.837, 23.292], [3.126, 9.97, 19.685], [4.734, 8.793, 21.336], [6.481, 1.148, 23.341], [1.143, 8.587, 19.06], [8.934, 10.549, 14.535], [1.268, 2.084, 11.403], [0.333, 3.191, 15.971], [5.771, 8.527, 15.252], [3.153, 5.777, 15.71], [6.761, 0.448, 15.756], [1.799, 3.256, 14.582], [0.158, 4.17, 13.33], [7.722, 3.086, 15.685], [9.598, 6.317, 16.586], [7.156, 6.923, 16.433], [2.014, 1.372, 14.624], [4.733, 3.404, 14.408], [8.396, 8.328, 13.838], [1.907, 8.655, 12.645]]}, "run_times": ["melt and quench of 2 cells with the learned potential PET-MAD, 64 runs (159 atoms): 2,457 to 6,247 s each on 4 vCPUs (AMD EPYC, Intel Xeon).", "r²SCAN relaxation, 128 runs (159 atoms): 148 to 805 s each on 16 vCPUs (AMD EPYC, Intel Xeon).", "HSE06 single point, 4 runs (159 atoms): 485 to 818 s each on 16 vCPUs (AMD EPYC, Intel Xeon)."]}